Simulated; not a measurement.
{"formula": "NaBr·H2O", "space_group": "Pmma", "property": "relaxed structure and formation energy", "method": {"name": "r²SCAN+rVV10", "program": "dft", "known_error": "On layered crystals in our tests, it missed measured formation enthalpies by 0.08 eV per atom and volumes by 1.9% on average. Its competing phases and elements may have used any of our builds. Put on one zero, their energies agreed within 0.13 meV per atom in nine of ten, but about one magnetic run in fifty ended in another state."}, "notes": ["A learned potential took the relaxation's first steps, and DFT finished it. No distortion of lower symmetry was looked for, except any that an order of spins or orbitals brings, so the crystal may be unstable against one.", "The hull is built from a list of measured and predicted phases of these elements, in the same method. Most of those were relaxed by a learned potential and then loosely by DFT, which in a few left the potential's cell as it was.", "The formation energy leaves out zero-point energy, which matters with so much hydrogen.", "The formation energy is relative to bcc Na, O₂ molecules, H₂ molecules and solid Br₂.", "Our list of phases has no other structure of this formula, so none was compared.", "The gap in r²SCAN+rVV10 is typically 20 to 30% too narrow, by our tests."], "values": {"formation_energy_eV_per_atom": -1.354, "energy_above_hull_meV_per_atom": 6, "cohesive_energy_eV_per_atom": 3.38, "band_gap_eV": 4.88, "gap_is_direct": false, "least_direct_gap_eV": 4.96, "density_g_per_cm3": 2.6, "volume_Å3_per_atom": 15.43, "magnetic_order": "none", "dimensions_of_bonding": 2, "is_polar": false, "nearest_neighbours_Å": {"O–H": 0.98, "Na–O": 2.34, "H–Br": 2.37}, "neighbours": {"Na": "2 O at 2.34 Å (180° apart) and 4 Br at 2.97 Å [NaO₂Br₄ octahedron, angles 83 to 97°]", "O": "2 H at 0.98 Å (102° apart) and 2 Na at 2.34 Å (Na–O–Na 92°)", "H": "1 O at 0.98 Å, facing 1 Br at 2.37 Å (O–H···Br 163°)", "Br": "2 H at 2.37 Å (bonded to other atoms) and 4 Na at 2.97 Å"}, "shortest_distances_of_other_pairs_Å": {"Na–Na": 3.37}, "lowest_mixture_of_other_formulas": [{"formula": "H2O", "space_group": "R-3", "share_of_atoms": 0.6, "formation_energy_eV_per_atom": -1.067, "structure_is_from": "the Materials Project"}, {"formula": "NaBr", "space_group": "Fm-3m", "share_of_atoms": 0.4, "formation_energy_eV_per_atom": -1.8, "structure_is_from": "the Materials Project"}], "energy_above_that_mixture_meV_per_atom": 6}, "structure": {"cell": {"a": 6.748, "b": 4.202, "c": 5.442}, "sites": [["Na", "2a", 0, 0, 0], ["O", "2e", 0.25, 0, 0.2983], ["H", "4k", 0.25, 0.1807, 0.4108], ["Br", "2f", 0.25, 0.5, 0.7689]], "relaxed_in": "r²SCAN+rVV10", "before_relaxation": {"source": "a calculated one, made by putting other elements into a structure from the Materials Project or the Crystallography Open Database and relaxing it with the learned potential PET-OMat", "space_group": "Pmma", "cell": {"a": 7.054, "b": 4.281, "c": 5.492}, "sites": [["Na", "2a", 0, 0, 0], ["O", "2e", 0.25, 0, 0.2964], ["H", "4k", 0.25, 0.1794, 0.4096], ["Br", "2f", 0.25, 0.5, 0.7617]]}}, "notes_on_the_results": {"notes": ["Through its 2 O and 4 Br, Na shares faces with 2 Na, edges with 2 Na, and corners with 4 Na (Na–Br–Na 130°).", "The strongest bonds, judged by their lengths, form layers, and the shortest contact between those is H–Br at 2.37 Å. Between atoms other than H it is O–Br at 3.31 Å.", "No moments survive from a start with parallel spins.", "The band gap is indirect, from the zone-boundary point k = (0, 0.5, 0) to Γ. The least direct gap lies at Γ. Here k is in the reciprocal axes of the conventional cell."]}, "run_times": {"relaxation_and_ground_state": ["r²SCAN+rVV10 single point (10 atoms, 60 k-points, spin-polarised): 17 s on 4 vCPUs (Intel Xeon).", "r²SCAN+rVV10 relaxation (10 atoms, 60 k-points, 7 steps): 24 s on 4 vCPUs (Intel Xeon).", "r²SCAN+rVV10 relaxation (10 atoms, 240 k-points, 2 steps): 4 s on 16 vCPUs (AMD EPYC).", "r²SCAN+rVV10 single point with band energies (10 atoms, 72 k-points, bands at 89 k-points): 8 s on 16 vCPUs (Intel Xeon).", "r²SCAN+rVV10 single point with band energies (10 atoms, 72 k-points, bands at 8 k-points): 12 s on 4 vCPUs (Intel Xeon).", "Together these used 6.7 vCPU-minutes."]}}